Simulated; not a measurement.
{"formula": "MgZnO2", "space_group": "R-3m", "property": "point defect", "of": {"defect": "Mg on Zn's site"}, "method": {"name": "HSE06 supercell at one k-point, with the atoms held where r²SCAN left them after a search in PBEsol, and corrected for its size", "program": "VASP 6.6.1, with our DFT code for the band gap and the permittivities, and pydefect 0.10.1 for the correction", "known_error": "This sort of defect wasn't checked systematically, but donors' levels deeper than 0.1 eV were 0.3 eV from measured ones on average, and anion vacancies' 0.5 eV."}, "notes": ["Charges from +2 to −2 were calculated, in a supercell of 80 atoms whose images lie 9.9 Å apart. There, at one mean-value k-point, away from Γ, VASP relaxed 15 defect structures with PBEsol, and then, with r²SCAN, the best at each charge that the defect held. A relaxation stops, often at its first step in the second functional, once it is predicted to gain under 4 meV more in the first or 8 meV in the second, and that gain is counted. One that runs out of steps may have up to 50 meV left. The size correction (after Kumagai and Oba) uses a static permittivity of 14.0 to 16.5 by axis.", "An electron that might trap itself beside it wasn't sought.", "The remaining notes are on the crystal's structure and ground state.", "The gap in r²SCAN is typically 20 to 30% too narrow, by our tests."], "caution": "Some of these results are doubtful; see the notes after them.", "values": {"stable_charges": null, "transition_levels": null}, "structure": {"cell": {"a": 3.001, "c": 14.626}, "sites": [["Mg", "3a", 0, 0, 0], ["Zn", "3b", 0, 0, 0.5], ["O", "6c", 0, 0, 0.2523]], "relaxed_in": "r²SCAN", "starting_structure": "a calculated one from the Alexandria database"}, "ground_state": {"method": "r²SCAN", "program": "our DFT code", "energy_above_hull_meV_per_atom": 50, "magnetic_order": "none"}, "notes_on_the_results": {"notes": ["VASP then ran HSE06 on two of the defect's structures and on the perfect cell, with the atoms held. Those are the states that were stable in r²SCAN or might become so, and the hybrid hasn't tested any other charge. The valence-band top is the perfect cell's highest level, moved by r²SCAN's step from its k-point to the true top, and the gap of 4.5 eV is HSE06's by our DFT code.", "Its levels in HSE06 aren't settled, since the study in r²SCAN, with self-interaction taken out, traps a hole on it, and the hybrid binds it less than that study does, and by under 0.6 eV if at all, on a structure from that study.", "Counting from the valence-band top, the study from r²SCAN's energies, in the same gap, has (+1/0) at 0.42 eV. That study's energy at a charge of +1 isn't plain r²SCAN's, whose self-interaction tends to spread a carrier. The trapped hole's energy is taken from its orbital, as calculated in the same structure without that carrier. Not all of that study's levels are settled.", "These further numbers aren't settled. By HSE06's own states, at +1 and 0, (+1/0) lies 0.17 eV inside the valence band, and the charge is 0 throughout the gap. The energy of so spread a hole depends on the cell. At its one k-point, the perfect crystal's highest filled level lies 0.07 eV below the valence-band top, and the hole gains up to 0.17 eV by exchange with itself."]}, "run_times": {"this_property": ["Our DFT code, r²SCAN single point (4 atoms, 256 k-points): 5 s on 4 vCPUs (AMD EPYC).", "Our DFT code, HSE06 single point with band energies (4 atoms, 196 k-points, bands at 2 k-points): 9 s on 16 vCPUs (AMD EPYC).", "Our DFT code, r²SCAN single point with band energies (4 atoms, 500 k-points, bands at 4 k-points): 3 s on 4 vCPUs (AMD EPYC).", "Our DFT code, r²SCAN DFPT Γ-point phonons, permittivity and Born charges with their ground state (4 atoms, 256 k-points, further k-points of its own for the field's response): 10 s on 4 vCPUs (AMD EPYC).", "pydefect, finite-size charge corrections, 17 runs: 2 to 4 s each on 4 vCPUs (Intel Xeon), summing to 39 s.", "Its runs, timed or not, include those on the perfect crystal, and the semilocal search for the defect's structures."]}}